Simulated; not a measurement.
{"formula": "KCu2H3Se2O10", "space_group": "C2/m", "property": "infrared spectrum", "method": {"name": "r²SCAN, from the harmonic vibrations at Γ and the Born charges, with those charges from Berry phases, and with the electronic permittivity in HSE06", "program": "dft", "known_error": "In our tests of r²SCAN on 200 measured infrared and Raman lines of 41 crystals, half of the frequencies were within 1.6% and nine in ten within 7%, soft ones worst, but no intensity was compared with a measurement; none of those tests was on a magnet."}, "notes": ["In our tests HSE06's electronic permittivity was 5% below the measured one in MnO, and 7 to 25% below PBEsol+U's in four oxides.", "By symmetry, the optical modes are 13Ag + 8Bg, seen in Raman spectra alone; and 12Au + 18Bu, seen in infrared spectra alone.", "Only a few kinds of bond are examined in naming a mode's motion, so it may also stretch others.", "The lines are at their harmonic, transverse frequencies, and a negative one is imaginary. Stability away from Γ wasn't calculated. Intensities are areas, averaged over directions and for a mole of the formula as it's written. A relative one has the largest as 100, and is null where symmetry forbids the line. Brackets give the direction of the field that is absorbed. Only the main shares of the kinetic energy are given.", "The remaining notes are on the crystal's structure and ground state.", "r²SCAN can choose the wrong magnetic order, or give one to a crystal that really has none."], "caution": "Some of these results are doubtful; see the notes after them.", "values": {"infrared_active_lines": 30, "strongest_line_cm-1": null, "as_calculated_for_the_unstable_structure": {"strongest_line_cm-1": null, "its_intensity_km_per_mol": null, "total_intensity_km_per_mol": 16716, "highest_polar_longitudinal_frequency_cm-1": 3573, "lines": [{"frequency_cm-1": -815, "symmetry": "Bu (⊥ b)", "relative_intensity": 100, "raman_active": false, "kinetic_energy": "H 87%"}, {"frequency_cm-1": 57, "symmetry": "Au (∥ b)", "relative_intensity": 0, "raman_active": false, "kinetic_energy": "O 47%, Cu 29%, K 22%"}, {"frequency_cm-1": 110, "symmetry": "Bg", "relative_intensity": null, "raman_active": true, "kinetic_energy": "Se 54%, O 46%", "motion": "shifts SeO₄ groups"}, {"frequency_cm-1": 112, "symmetry": "Au (∥ b)", "relative_intensity": 0, "raman_active": false, "kinetic_energy": "Cu 50%, O 41%"}, {"frequency_cm-1": 117, "symmetry": "Ag", "relative_intensity": null, "raman_active": true, "kinetic_energy": "Se 54%, O 46%", "motion": "shifts SeO₄ groups"}, {"frequency_cm-1": 122, "symmetry": "Au (∥ b)", "relative_intensity": 0, "raman_active": false, "kinetic_energy": "Cu 60%, K 35%"}, {"frequency_cm-1": 127, "symmetry": "Bu (⊥ b)", "relative_intensity": 0, "raman_active": false, "kinetic_energy": "Cu 40%, K 31%, O 24%"}, {"frequency_cm-1": 133, "symmetry": "Ag", "relative_intensity": null, "raman_active": true, "kinetic_energy": "O 79%, Se 21%", "motion": "turns SeO₄ groups"}, {"frequency_cm-1": 149, "symmetry": "Bu (⊥ b)", "relative_intensity": 1, "raman_active": false, "kinetic_energy": "K 52%, O 32%"}, {"frequency_cm-1": 154, "symmetry": "Bg", "relative_intensity": null, "raman_active": true, "kinetic_energy": "O 99%", "motion": "turns SeO₄ groups"}, {"frequency_cm-1": 157, "symmetry": "Au (∥ b)", "relative_intensity": 0, "raman_active": false, "kinetic_energy": "O 59%, K 23%, Cu 17%", "motion": "turns SeO₄ groups"}, {"frequency_cm-1": 163, "symmetry": "Bu (⊥ b)", "relative_intensity": 0, "raman_active": false, "kinetic_energy": "K 57%, O 30%"}, {"frequency_cm-1": 172, "symmetry": "Bu (⊥ b)", "relative_intensity": 0, "raman_active": false, "kinetic_energy": "O 46%, K 32%"}, {"frequency_cm-1": 183, "symmetry": "Ag", "relative_intensity": null, "raman_active": true, "kinetic_energy": "O 58%, Se 42%", "motion": "shifts SeO₄ groups"}, {"frequency_cm-1": 194, "symmetry": "Bu (⊥ b)", "relative_intensity": 1, "raman_active": false, "kinetic_energy": "Cu 67%, O 19%"}, {"frequency_cm-1": 196, "symmetry": "Au (∥ b)", "relative_intensity": 2, "raman_active": false, "kinetic_energy": "Cu 50%, O 30%"}, {"frequency_cm-1": 213, "symmetry": "Bg", "relative_intensity": null, "raman_active": true, "kinetic_energy": "O 96%", "motion": "turns SeO₄ groups"}, {"frequency_cm-1": 243, "symmetry": "Au (∥ b)", "relative_intensity": 0, "raman_active": false, "kinetic_energy": "O 64%, Cu 29%"}, {"frequency_cm-1": 247, "symmetry": "Bu (⊥ b)", "relative_intensity": 2, "raman_active": false, "kinetic_energy": "O 66%"}, {"frequency_cm-1": 301, "symmetry": "Bu (⊥ b)", "relative_intensity": 1, "raman_active": false, "kinetic_energy": "O 48%, Cu 39%"}, {"frequency_cm-1": 327, "symmetry": "Bg", "relative_intensity": null, "raman_active": true, "kinetic_energy": "O 96%", "motion": "shifts OH groups"}, {"frequency_cm-1": 340, "symmetry": "Bu (⊥ b)", "relative_intensity": 2, "raman_active": false, "kinetic_energy": "O 82%", "motion": "bends SeO₄ groups"}, {"frequency_cm-1": 346, "symmetry": "Bg", "relative_intensity": null, "raman_active": true, "kinetic_energy": "O 93%", "motion": "bends SeO₄ groups"}, {"frequency_cm-1": 352, "symmetry": "Au (∥ b)", "relative_intensity": 4, "raman_active": false, "kinetic_energy": "O 80%", "motion": "stretches Cu–O"}, {"frequency_cm-1": 354, "symmetry": "Ag", "relative_intensity": null, "raman_active": true, "kinetic_energy": "O 89%", "motion": "bends SeO₄ groups"}, {"frequency_cm-1": 355, "symmetry": "Ag", "relative_intensity": null, "raman_active": true, "kinetic_energy": "O 94%", "motion": "shifts OH groups"}, {"frequency_cm-1": 379, "symmetry": "Bu (⊥ b)", "relative_intensity": 2, "raman_active": false, "kinetic_energy": "O 66%, Se 29%", "motion": "bends SeO₄ groups"}, {"frequency_cm-1": 380, "symmetry": "Au (∥ b)", "relative_intensity": 0, "raman_active": false, "kinetic_energy": "O 83%", "motion": "stretches Cu–O"}, {"frequency_cm-1": 389, "symmetry": "Ag", "relative_intensity": null, "raman_active": true, "kinetic_energy": "O 78%, Se 22%", "motion": "bends SeO₄ groups"}, {"frequency_cm-1": 458, "symmetry": "Bg", "relative_intensity": null, "raman_active": true, "kinetic_energy": "O 82%, Se 17%", "motion": "bends SeO₄ groups"}, {"frequency_cm-1": 471, "symmetry": "Bu (⊥ b)", "relative_intensity": 5, "raman_active": false, "kinetic_energy": "O 52%, Cu 31%, H 16%", "motion": "stretches Cu–O"}, {"frequency_cm-1": 482, "symmetry": "Ag", "relative_intensity": null, "raman_active": true, "kinetic_energy": "O 94%", "motion": "bends SeO₄ groups"}, {"frequency_cm-1": 496, "symmetry": "Au (∥ b)", "relative_intensity": 1, "raman_active": false, "kinetic_energy": "O 69%, Cu 17%", "motion": "bends SeO₄ groups"}, {"frequency_cm-1": 497, "symmetry": "Bu (⊥ b)", "relative_intensity": 4, "raman_active": false, "kinetic_energy": "O 83%", "motion": "bends SeO₄ groups"}, {"frequency_cm-1": 630, "symmetry": "Ag", "relative_intensity": null, "raman_active": true, "kinetic_energy": "O 89%", "motion": "shifts OH groups"}, {"frequency_cm-1": 802, "symmetry": "Au (∥ b)", "relative_intensity": 12, "raman_active": false, "kinetic_energy": "O 81%, Se 18%", "motion": "stretches Se–O antisymmetrically"}, {"frequency_cm-1": 807, "symmetry": "Bu (⊥ b)", "relative_intensity": 16, "raman_active": false, "kinetic_energy": "O 86%", "motion": "stretches Se–O"}, {"frequency_cm-1": 809, "symmetry": "Ag", "relative_intensity": null, "raman_active": true, "kinetic_energy": "O 85%, Se 15%", "motion": "stretches Se–O"}, {"frequency_cm-1": 819, "symmetry": "Bg", "relative_intensity": null, "raman_active": true, "kinetic_energy": "O 81%, Se 18%", "motion": "stretches Se–O antisymmetrically"}, {"frequency_cm-1": 832, "symmetry": "Bu (⊥ b)", "relative_intensity": 9, "raman_active": false, "kinetic_energy": "O 86%", "motion": "stretches Se–O"}, {"frequency_cm-1": 833, "symmetry": "Ag", "relative_intensity": null, "raman_active": true, "kinetic_energy": "O 92%", "motion": "stretches Se–O"}, {"frequency_cm-1": 848, "symmetry": "Bu (⊥ b)", "relative_intensity": 6, "raman_active": false, "kinetic_energy": "H 78%, O 19%", "motion": "turns OH groups"}, {"frequency_cm-1": 877, "symmetry": "Bg", "relative_intensity": null, "raman_active": true, "kinetic_energy": "H 94%", "motion": "turns OH groups"}, {"frequency_cm-1": 880, "symmetry": "Au (∥ b)", "relative_intensity": 4, "raman_active": false, "kinetic_energy": "H 93%", "motion": "turns OH groups"}, {"frequency_cm-1": 924, "symmetry": "Bu (⊥ b)", "relative_intensity": 9, "raman_active": false, "kinetic_energy": "O 77%, Se 17%", "motion": "stretches Se–O antisymmetrically"}, {"frequency_cm-1": 926, "symmetry": "Ag", "relative_intensity": null, "raman_active": true, "kinetic_energy": "O 79%, Se 21%", "motion": "stretches Se–O antisymmetrically"}, {"frequency_cm-1": 1023, "symmetry": "Ag", "relative_intensity": null, "raman_active": true, "kinetic_energy": "H 88%", "motion": "turns OH groups"}, {"frequency_cm-1": 1321, "symmetry": "Au (∥ b)", "relative_intensity": 0, "raman_active": false, "kinetic_energy": "H 96%"}, {"frequency_cm-1": 1684, "symmetry": "Bu (⊥ b)", "relative_intensity": 0, "raman_active": false, "kinetic_energy": "H 96%"}, {"frequency_cm-1": 3548, "symmetry": "Bu (⊥ b)", "relative_intensity": 27, "raman_active": false, "kinetic_energy": "H 94%", "motion": "stretches O–H"}, {"frequency_cm-1": 3553, "symmetry": "Ag", "relative_intensity": null, "raman_active": true, "kinetic_energy": "H 94%", "motion": "stretches O–H"}]}}, "structure": {"cell": {"a": 9.129, "b": 6.422, "c": 7.897, "beta": 117.76}, "sites": [["K", "2a", 0, 0, 0], ["Cu", "4f", 0.25, 0.25, 0.5], ["H", "2c", 0, 0, 0.5], ["H", "4i", 0.197, 0, 0.7066], ["Se", "4i", 0.4229, 0, 0.2119], ["O", "4i", 0.1508, 0, 0.5673], ["O", "4i", 0.3024, 0, 0.9829], ["O", "4i", 0.3134, 0, 0.329], ["O", "8j", 0.0412, 0.2876, 0.2709]], "relaxed_in": "r²SCAN", "starting_structure": "a calculated one from the Materials Cloud three-dimensional crystals database, as copied in the data set Massive Atomic Diversity"}, "ground_state": {"method": "r²SCAN", "program": "dft", "energy_above_hull_meV_per_atom": 0, "magnetic_order": "ferromagnetic", "kind_of_order_is_decided_in_this_method": false}, "notes_on_the_results": {"notes": ["The mode at 815i cm⁻¹ would give the strongest line if its frequency were real. No line or strength counts as a value, since the structure is unstable.", "The Born charges, as means over directions and each element's atoms, are 1.25 for K, 2.05 for Cu, 0.72 for H, 3.60 for Se and −1.47 for O. A line's dipole needn't follow from the mean Born charges, since their principal values run from 1.61 to 2.49 for Cu, from 0.17 to 2.87 for H and from −2.48 to −0.93 for O.", "An imaginary frequency means that in r²SCAN the crystal would distort along that vibration. Moving the atoms along the vibration at 815i cm⁻¹ would lower the space group to Cm.", "A proton lies in a short hydrogen bond, which harmonic vibrations describe poorly.", "The remaining notes are on the crystal's structure and ground state.", "The magnetic order is undecided, since the lowest states are too close to rank with confidence.", "Without a U, the gap in r²SCAN of a compound with moments on an open d shell can be several times too narrow."]}, "run_times": {"this_property": ["r²SCAN finite-difference Γ-point phonons with their ground state (18 atoms, 120 k-points, spin-polarised): 6.2 min on 16 vCPUs (AMD EPYC).", "r²SCAN single point with Berry-phase polarisation, 34 runs (18 atoms, 7×7×7 k-mesh, spin-polarised): 22 to 60 s each on 16 vCPUs, summing to 24 min.", "HSE06 single point (18 atoms, 45 k-points, spin-polarised): 50 s on 16 vCPUs (AMD EPYC).", "HSE06 DFPT permittivity and Born charges with their ground state (18 atoms, 45 k-points, further k-points of its own for the field's response, spin-polarised): 4.9 min on 32 vCPUs (AMD EPYC).", "Together these used 11 vCPU-hours."]}}